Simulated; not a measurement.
{"formula": "NaBaFeH6", "space_group": "F-43m", "property": "magnetic ground state among collinear orders", "method": {"name": "r²SCAN", "program": "dft", "known_error": "On insulators without a U in our tests, it told rightly whether a magnet has a net moment or is an antiferromagnet in 124 of 135, missed measured ordered moments by 0.4 μB on average, and gave an order to 9 of 22 that really have none. Its competing phases and elements may have used any of our builds. Put on one zero, their energies agreed within 0.13 meV per atom in nine of ten, but about one magnetic run in fifty ended in another state."}, "notes": ["The moments are spins alone, and a site's is that within a sphere whose radius is about 0.4 of its atom's shortest bond.", "r²SCAN puts the magnetic metals Cr, Fe and Co too low in energy beside many of their compounds, so this crystal's energy above the hull may be too high."], "caution": "Some of these results are doubtful; see the notes after them.", "structure": {"cell": {"a": 7.645}, "sites": [["Na", "4a", 0, 0, 0], ["Ba", "4b", 0.5, 0.5, 0.5], ["Fe", "4c", 0.25, 0.25, 0.25], ["H", "24g", 0.0414, 0.25, 0.25]], "relaxed_in": "r²SCAN", "starting_structure": "a calculated one, made by putting other elements into a structure from the Materials Project or the Crystallography Open Database and relaxing it with the learned potential PET-OMat"}, "values": {"magnetic_order": "ferromagnetic", "kind_of_order_is_decided_in_this_method": false, "net_moment_μB_per_formula_unit": 1.0, "magnetisation_T": 0.1, "site_moments_μB": {"Fe": 0.84}, "list_of_orders_from_another_structure_or_filling": [{"order": "spins opposed in 2/3 of the Fe–Fe pairs at 5.40 Å", "energy_meV_per_magnetic_atom": -359}, {"order": "spins opposed in half of the Fe–Fe pairs at 5.40 Å", "energy_meV_per_magnetic_atom": -91}, {"order": "parallel spins", "energy_meV_per_magnetic_atom": 0}, {"order": "no moments", "energy_meV_per_magnetic_atom": 401}]}, "ground_state": {"method": "r²SCAN", "program": "dft", "energy_above_hull_meV_per_atom": 31}, "notes_on_the_results": {"notes": ["By their coarse meshes of k-points, the list's energies can be several meV off.", "The magnetic order is undecided, since the lowest states are too close to rank with confidence. One of them has opposed spins and no net moment, and the values are for another.", "This is the lowest state found from seven collinear starts. The list's distances and energies, per Fe, are from rougher runs with fewer k-points, on the structure to which parallel spins first relaxed. With the two compared states relaxed and with the full k-points, the best other state lies 0.1 meV per Fe higher. The gap depends on the order: in r²SCAN and on the same k-points, another state, with opposed spins and no net moment, has a gap that is 0.17 eV wider. In the list, the states at −91, 0 and +401 are metals.", "Parallel spins gain 368 meV per Fe by a distortion that changes the crystal's symmetry, to which an opposed order led, and the comparison allows for that.", "A distortion to a lower symmetry strains the crystal by up to 1.8% and shifts atoms by up to 0.03 Å, which is averaged out in the structure that is given.", "The list is from before parallel spins gained 368 meV per Fe, so its differences hold much of that gain, and aren't couplings of the spins.", "Without a U, the gap in r²SCAN of a compound with moments on an open d shell can be several times too narrow."]}}